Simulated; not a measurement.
{"material": "AlAs₀.₈₁₂₅Sb₀.₁₈₇₅/Ge on Ge(110)", "family": "junctions between semiconductors of different families", "design": {"substrate": "Ge", "face": "110", "first": "AlAs0.8125Sb0.1875", "second": "Ge"}, "junction": "AlAs₀.₈₁₂₅Sb₀.₁₈₇₅/Ge on Ge(110)", "substrate": "Ge", "face": "110", "method": "VASP. Each layer is strained to the substrate's lattice and relaxed in r²SCAN+rVV10. Its band edges are HSE06's, plus the shift that spin–orbit coupling gives the valence edge in r²SCAN. A superlattice of the two, relaxed in r²SCAN, lines them up. An alloy's conduction edge is the centre of its lowest unfolded valley. Its valence edge comes from the centre of its cell's three top levels, split again by the standard three-band formula, with its parents' calculated splitting under this strain and the cell's own strength of spin–orbit coupling.", "check_against_measurements": {"summary": "Against 14 measured junctions between families, the barrier for holes missed by 0.38 eV on average and by up to 0.75. Ten have germanium or its tin alloy as one side, six of them from one laboratory, and all ten steps came out too large in size. Only two join a III–V to a II–VI, and both came out about 0.2 eV too small. The other two, with silicon and copper chloride, came out 0.6 eV too small, and silicon-rich layers were left out of these rules after that was seen. Ten were measured on (001), where the offset depends on the interface's make-up, and all were calculated on (110). Barriers for electrons missed by 0.34 on average, their changes were no better than predicting none, and the gaps weren't scored.", "properties": {"barrier for holes": {"bar": "missed, with values 0.38 eV off on average against a bar of 0.34, though its error in a change is 0.17 where predicting no change has 0.49", "least_change_taken_as_resolved": "0.65 eV"}}, "failed": {"barrier for electrons": "an error in a change of 0.34 eV, against a bar of 0.17 and 0.33 for predicting no change"}}, "limits": "The atoms are at rest and the interfaces abrupt. Each layer is taken as coherent and uniform, whether or not it could be grown so. This method's gaps are mostly too small, by up to about 0.3 eV in cubic III–V compounds, 0.5 in cubic II–VI ones and 0.9 in ZnO, so it can close a narrow gap that is really open. Real interfaces between families mix and dope each other, which is left out. Against the centre of the top levels in cells of 256 atoms, in r²SCAN without spin–orbit coupling, an alloy's valence edge was mostly within 0.04 eV, but up to 0.12 too low in alloys of very unlike anions, whose highest, partly localised level lay up to 0.18 above it. The small cell also mixes the valleys, so the conduction edge can lie 0.3 eV above the cell's lowest level, and is then uncertain by about 0.1.", "definition": "A barrier is the step in energy that a carrier meets in passing from the first layer into the second, as the mean of the superlattice's two interfaces. For electrons it is the second layer's conduction edge less the first's, and for holes the first layer's valence edge less the second's.", "barriers_eV": {"HSE06": {"electrons": 0.145, "holes": -0.828}, "HSE06 with spin–orbit coupling": {"electrons": 0.145, "holes": -0.828}}, "alignment_as_calculated": "of type II, with electrons in the first layer and holes in the second, whose edges lie 0.57 eV apart (within the method's error of touching), though its smaller barrier is near enough to zero for the method's error to change the type", "first_layer": {"material": "AlAs0.8125Sb0.1875", "cell": "one special quasirandom structure of 32 atoms", "unstrained_a_by_Vegards_law_A": 5.759, "mean_strain_in_plane_percent": -1.89, "strain_along_growth_axis_percent": 1.28, "mean_tensile_stress_in_plane_GPa": -2.9, "mean_bond_lengths_A": {"Al–As": 2.447, "Al–Sb": 2.595}, "band_gap_eV": {"HSE06": 1.495, "HSE06 with spin–orbit coupling": 1.399}, "HSE06_valleys_above_conduction_edge_eV": {"X": [0.21, 0.21, 0.0], "Δ": [0.33, 0.33, 0.16], "L": [1.12, 1.12, 0.8, 0.8], "Γ": [1.02]}, "splitting_of_top_two_valence_bands_from_its_parents_under_this_strain_eV": 0.137, "small_cells_own_highest_level_above_the_valence_edge_eV": 0.148, "structure_before_relaxing": {"cell_A": [[7.99, 0.0, 0.0], [0.0, 11.3, 0.0], [0.0, 0.0, 8.238]], "symbols": ["Al", "As", "Al", "As", "Al", "As", "Al", "As", "Al", "As", "Al", "As", "Al", "As", "Al", "Sb", "Al", "As", "Al", "As", "Al", "As", "Al", "Sb", "Al", "As", "Al", "As", "Al", "As", "Al", "Sb"], "positions_A": [[0.0, 0.0, 1.03], [0.0, 1.412, 3.089], [1.998, 2.825, 3.089], [1.998, 4.238, 1.03], [0.0, 0.0, 5.149], [0.0, 1.412, 7.209], [1.998, 2.825, 7.209], [1.998, 4.238, 5.149], [0.0, 5.65, 1.03], [0.0, 7.062, 3.089], [1.998, 8.475, 3.089], [1.998, 9.888, 1.03], [0.0, 5.65, 5.149], [0.0, 7.062, 7.209], [1.998, 8.475, 7.209], [1.998, 9.888, 5.149], [3.995, 0.0, 1.03], [3.995, 1.412, 3.089], [5.993, 2.825, 3.089], [5.993, 4.238, 1.03], [3.995, 0.0, 5.149], [3.995, 1.412, 7.209], [5.993, 2.825, 7.209], [5.993, 4.238, 5.149], [3.995, 5.65, 1.03], [3.995, 7.062, 3.089], [5.993, 8.475, 3.089], [5.993, 9.888, 1.03], [3.995, 5.65, 5.149], [3.995, 7.062, 7.209], [5.993, 8.475, 7.209], [5.993, 9.888, 5.149]]}, "structure_after_relaxing": {"cell_A": [[7.99, 0.0, 0.0], [0.0, 11.3, 0.0], [0.0, 0.0, 8.249]], "symbols": ["Al", "As", "Al", "As", "Al", "As", "Al", "As", "Al", "As", "Al", "As", "Al", "As", "Al", "Sb", "Al", "As", "Al", "As", "Al", "As", "Al", "Sb", "Al", "As", "Al", "As", "Al", "As", "Al", "Sb"], "positions_A": [[0.014, -0.014, 1.031], [0.021, 1.428, 3.034], [1.998, 2.868, 3.071], [1.998, 4.223, 1.031], [-0.001, 0.192, 5.156], [0.021, 1.428, 7.277], [1.998, 2.868, 7.24], [1.998, 4.22, 5.156], [0.007, 5.614, 1.031], [0.015, 7.017, 3.043], [1.998, 8.428, 2.975], [1.998, 9.88, 1.031], [0.095, 5.739, 5.156], [0.015, 7.017, 7.268], [1.998, 8.428, 7.336], [1.998, 9.866, 5.156], [3.981, -0.014, 1.031], [3.974, 1.428, 3.034], [5.993, 2.784, 2.976], [5.993, 4.234, 1.031], [3.996, 0.192, 5.156], [3.974, 1.428, 7.277], [5.993, 2.784, 7.335], [5.993, 4.217, 5.156], [3.988, 5.614, 1.031], [3.98, 7.017, 3.043], [5.993, 8.407, 2.99], [5.993, 9.878, 1.031], [3.9, 5.739, 5.156], [3.98, 7.017, 7.268], [5.993, 8.407, 7.321], [5.993, 9.865, 5.156]]}}, "second_layer": {"material": "Ge", "cell": "four atoms", "unstrained_a_by_Vegards_law_A": 5.65, "mean_strain_in_plane_percent": 0.0, "strain_along_growth_axis_percent": -0.0, "mean_tensile_stress_in_plane_GPa": -0.1, "mean_bond_lengths_A": {"Ge–Ge": 2.447}, "band_gap_eV": {"HSE06": 0.812, "HSE06 with spin–orbit coupling": 0.716}, "HSE06_valleys_above_conduction_edge_eV": {"L": [-0.0, -0.0, 0.0, 0.0], "Γ": [0.09], "Δ": [0.24, 0.24, 0.24], "X": [0.44, 0.44, 0.44]}, "r2SCAN_splitting_of_top_two_valence_bands_eV": 0.0, "structure_before_relaxing": {"cell_A": [[3.995, 0.0, 0.0], [0.0, 5.65, 0.0], [0.0, 0.0, 3.995]], "symbols": ["Ge", "Ge", "Ge", "Ge"], "positions_A": [[0.0, 0.0, 0.999], [0.0, 1.412, 2.996], [1.998, 2.825, 2.996], [1.998, 4.238, 0.999]]}, "structure_after_relaxing": {"cell_A": [[3.995, 0.0, 0.0], [0.0, 5.65, 0.0], [0.0, 0.0, 3.995]], "symbols": ["Ge", "Ge", "Ge", "Ge"], "positions_A": [[0.0, 0.0, 0.999], [0.0, 1.412, 2.996], [1.998, 2.825, 2.996], [1.998, 4.238, 0.999]]}}, "superlattice_before_relaxing": {"cell_A": [[7.99, 0.0, 0.0], [0.0, 11.3, 0.0], [0.0, 0.0, 32.478]], "symbols": ["Al", "As", "Al", "As", "Al", "As", "Al", "As", "Al", "As", "Al", "As", "Al", "As", "Al", "Sb", "Al", "As", "Al", "As", "Al", "As", "Al", "Sb", "Al", "As", "Al", "As", "Al", "As", "Al", "Sb", "Al", "As", "Al", "As", "Al", "As", "Al", "As", "Al", "As", "Al", "As", "Al", "As", "Al", "Sb", "Al", "As", "Al", "As", "Al", "As", "Al", "Sb", "Al", "As", "Al", "As", "Al", "As", "Al", "Sb", "Ge", "Ge", "Ge", "Ge", "Ge", "Ge", "Ge", "Ge", "Ge", "Ge", "Ge", "Ge", "Ge", "Ge", "Ge", "Ge", "Ge", "Ge", "Ge", "Ge", "Ge", "Ge", "Ge", "Ge", "Ge", "Ge", "Ge", "Ge", "Ge", "Ge", "Ge", "Ge", "Ge", "Ge", "Ge", "Ge", "Ge", "Ge", "Ge", "Ge", "Ge", "Ge", "Ge", "Ge", "Ge", "Ge", "Ge", "Ge", "Ge", "Ge", "Ge", "Ge", "Ge", "Ge", "Ge", "Ge", "Ge", "Ge", "Ge", "Ge", "Ge", "Ge", "Ge", "Ge"], "positions_A": [[0.014, 11.286, 1.031], [0.021, 1.428, 3.034], [1.998, 2.868, 3.071], [1.998, 4.223, 1.031], [7.99, 0.192, 5.156], [0.021, 1.428, 7.277], [1.998, 2.868, 7.24], [1.998, 4.22, 5.156], [0.007, 5.614, 1.031], [0.015, 7.017, 3.043], [1.998, 8.428, 2.975], [1.998, 9.88, 1.031], [0.095, 5.739, 5.156], [0.015, 7.017, 7.268], [1.998, 8.428, 7.336], [1.998, 9.866, 5.156], [3.981, 11.286, 1.031], [3.974, 1.428, 3.034], [5.993, 2.784, 2.976], [5.993, 4.234, 1.031], [3.996, 0.192, 5.156], [3.974, 1.428, 7.277], [5.993, 2.784, 7.335], [5.993, 4.217, 5.156], [3.988, 5.614, 1.031], [3.98, 7.017, 3.043], [5.993, 8.407, 2.99], [5.993, 9.878, 1.031], [3.9, 5.739, 5.156], [3.98, 7.017, 7.268], [5.993, 8.407, 7.321], [5.993, 9.865, 5.156], [0.014, 11.286, 9.28], [0.021, 1.428, 11.283], [1.998, 2.868, 11.32], [1.998, 4.223, 9.28], [7.99, 0.192, 13.404], [0.021, 1.428, 15.526], [1.998, 2.868, 15.489], [1.998, 4.22, 13.404], [0.007, 5.614, 9.28], [0.015, 7.017, 11.292], [1.998, 8.428, 11.224], [1.998, 9.88, 9.28], [0.095, 5.739, 13.404], [0.015, 7.017, 15.517], [1.998, 8.428, 15.585], [1.998, 9.866, 13.404], [3.981, 11.286, 9.28], [3.974, 1.428, 11.283], [5.993, 2.784, 11.225], [5.993, 4.234, 9.28], [3.996, 0.192, 13.404], [3.974, 1.428, 15.526], [5.993, 2.784, 15.584], [5.993, 4.217, 13.404], [3.988, 5.614, 9.28], [3.98, 7.017, 11.292], [5.993, 8.407, 11.239], [5.993, 9.878, 9.28], [3.9, 5.739, 13.404], [3.98, 7.017, 15.517], [5.993, 8.407, 15.57], [5.993, 9.865, 13.404], [7.99, 0.0, 17.497], [7.99, 1.412, 19.494], [1.998, 2.825, 19.494], [1.998, 4.238, 17.497], [7.99, 0.0, 21.492], [7.99, 1.412, 23.489], [1.998, 2.825, 23.489], [1.998, 4.238, 21.492], [7.99, 0.0, 25.487], [7.99, 1.412, 27.484], [1.998, 2.825, 27.484], [1.998, 4.238, 25.487], [7.99, 0.0, 29.482], [7.99, 1.412, 31.48], [1.998, 2.825, 31.48], [1.998, 4.238, 29.482], [7.99, 5.65, 17.497], [7.99, 7.062, 19.494], [1.998, 8.475, 19.494], [1.998, 9.888, 17.497], [7.99, 5.65, 21.492], [7.99, 7.062, 23.489], [1.998, 8.475, 23.489], [1.998, 9.888, 21.492], [7.99, 5.65, 25.487], [7.99, 7.062, 27.484], [1.998, 8.475, 27.484], [1.998, 9.888, 25.487], [7.99, 5.65, 29.482], [7.99, 7.062, 31.48], [1.998, 8.475, 31.48], [1.998, 9.888, 29.482], [3.995, 0.0, 17.497], [3.995, 1.412, 19.494], [5.993, 2.825, 19.494], [5.993, 4.238, 17.497], [3.995, 0.0, 21.492], [3.995, 1.412, 23.489], [5.993, 2.825, 23.489], [5.993, 4.238, 21.492], [3.995, 0.0, 25.487], [3.995, 1.412, 27.484], [5.993, 2.825, 27.484], [5.993, 4.238, 25.487], [3.995, 0.0, 29.482], [3.995, 1.412, 31.48], [5.993, 2.825, 31.48], [5.993, 4.238, 29.482], [3.995, 5.65, 17.497], [3.995, 7.062, 19.494], [5.993, 8.475, 19.494], [5.993, 9.888, 17.497], [3.995, 5.65, 21.492], [3.995, 7.062, 23.489], [5.993, 8.475, 23.489], [5.993, 9.888, 21.492], [3.995, 5.65, 25.487], [3.995, 7.062, 27.484], [5.993, 8.475, 27.484], [5.993, 9.888, 25.487], [3.995, 5.65, 29.482], [3.995, 7.062, 31.48], [5.993, 8.475, 31.48], [5.993, 9.888, 29.482]]}, "superlattice_after_relaxing": {"cell_A": [[7.99, 0.0, 0.0], [0.0, 11.3, 0.0], [0.0, 0.0, 32.478]], "symbols": ["Al", "As", "Al", "As", "Al", "As", "Al", "As", "Al", "As", "Al", "As", "Al", "As", "Al", "Sb", "Al", "As", "Al", "As", "Al", "As", "Al", "Sb", "Al", "As", "Al", "As", "Al", "As", "Al", "Sb", "Al", "As", "Al", "As", "Al", "As", "Al", "As", "Al", "As", "Al", "As", "Al", "As", "Al", "Sb", "Al", "As", "Al", "As", "Al", "As", "Al", "Sb", "Al", "As", "Al", "As", "Al", "As", "Al", "Sb", "Ge", "Ge", "Ge", "Ge", "Ge", "Ge", "Ge", "Ge", "Ge", "Ge", "Ge", "Ge", "Ge", "Ge", "Ge", "Ge", "Ge", "Ge", "Ge", "Ge", "Ge", "Ge", "Ge", "Ge", "Ge", "Ge", "Ge", "Ge", "Ge", "Ge", "Ge", "Ge", "Ge", "Ge", "Ge", "Ge", "Ge", "Ge", "Ge", "Ge", "Ge", "Ge", "Ge", "Ge", "Ge", "Ge", "Ge", "Ge", "Ge", "Ge", "Ge", "Ge", "Ge", "Ge", "Ge", "Ge", "Ge", "Ge", "Ge", "Ge", "Ge", "Ge", "Ge", "Ge"], "positions_A": [[0.006, 11.248, 1.053], [0.024, 1.362, 3.065], [1.998, 2.799, 3.079], [1.998, 4.179, 1.046], [7.989, 0.12, 5.167], [0.02, 1.358, 7.277], [1.998, 2.793, 7.229], [1.998, 4.151, 5.158], [0.003, 5.59, 1.027], [0.019, 6.935, 3.071], [1.998, 8.343, 2.947], [1.998, 9.825, 1.009], [0.096, 5.664, 5.171], [0.014, 6.951, 7.268], [1.998, 8.359, 7.312], [1.998, 9.795, 5.125], [3.989, 11.248, 1.053], [3.971, 1.362, 3.065], [5.993, 2.706, 2.949], [5.993, 4.178, 1.001], [3.996, 0.12, 5.167], [3.975, 1.358, 7.277], [5.993, 2.713, 7.313], [5.993, 4.145, 5.13], [3.992, 5.59, 1.027], [3.976, 6.935, 3.071], [5.993, 8.309, 2.98], [5.993, 9.82, 1.05], [3.899, 5.664, 5.171], [3.981, 6.951, 7.268], [5.993, 8.339, 7.3], [5.993, 9.794, 5.131], [0.014, 11.213, 9.268], [0.02, 1.355, 11.264], [1.998, 2.79, 11.281], [1.998, 4.154, 9.256], [7.99, 0.111, 13.377], [0.02, 1.4, 15.472], [1.998, 2.852, 15.454], [1.998, 4.146, 13.344], [0.007, 5.543, 9.269], [0.014, 6.949, 11.273], [1.998, 8.356, 11.195], [1.998, 9.808, 9.255], [0.097, 5.657, 13.374], [0.018, 6.978, 15.469], [1.998, 8.396, 15.588], [1.998, 9.788, 13.376], [3.981, 11.213, 9.268], [3.975, 1.355, 11.264], [5.993, 2.71, 11.195], [5.993, 4.164, 9.255], [3.996, 0.111, 13.377], [3.975, 1.4, 15.472], [5.993, 2.756, 15.586], [5.993, 4.14, 13.373], [3.988, 5.543, 9.269], [3.981, 6.949, 11.273], [5.993, 8.337, 11.206], [5.993, 9.809, 9.254], [3.899, 5.657, 13.374], [3.977, 6.978, 15.469], [5.993, 8.363, 15.557], [5.993, 9.788, 13.369], [7.998, 0.017, 17.525], [7.988, 1.498, 19.485], [1.998, 2.907, 19.495], [1.998, 4.261, 17.464], [7.991, 0.078, 21.49], [7.991, 1.49, 23.492], [1.998, 2.905, 23.503], [1.998, 4.313, 21.499], [7.991, 0.076, 25.494], [7.991, 1.489, 27.494], [1.998, 2.904, 27.514], [1.998, 4.312, 25.509], [7.991, 0.091, 29.498], [7.986, 1.418, 31.551], [1.998, 2.823, 31.463], [1.998, 4.324, 29.518], [7.993, 5.656, 17.551], [7.987, 7.162, 19.489], [1.998, 8.571, 19.532], [1.998, 9.911, 17.501], [7.989, 5.729, 21.485], [7.991, 7.136, 23.492], [1.998, 8.55, 23.515], [1.998, 9.966, 21.527], [7.99, 5.725, 25.494], [7.991, 7.135, 27.494], [1.998, 8.549, 27.505], [1.998, 9.962, 25.51], [7.989, 5.74, 29.502], [7.987, 7.084, 31.545], [1.998, 8.486, 31.428], [1.998, 9.978, 29.493], [3.988, 0.017, 17.525], [3.998, 1.498, 19.485], [5.993, 2.913, 19.532], [5.993, 4.261, 17.509], [3.994, 0.078, 21.49], [3.994, 1.49, 23.492], [5.993, 2.902, 23.515], [5.993, 4.314, 21.524], [3.994, 0.076, 25.494], [3.995, 1.489, 27.494], [5.993, 2.901, 27.505], [5.993, 4.312, 25.51], [3.994, 0.091, 29.498], [3.999, 1.418, 31.551], [5.993, 2.83, 31.43], [5.993, 4.326, 29.496], [3.993, 5.656, 17.551], [3.998, 7.162, 19.49], [5.993, 8.582, 19.515], [5.993, 9.909, 17.464], [3.996, 5.729, 21.485], [3.994, 7.136, 23.492], [5.993, 8.55, 23.511], [5.993, 9.967, 21.52], [3.995, 5.725, 25.494], [3.994, 7.135, 27.494], [5.993, 8.549, 27.509], [5.993, 9.962, 25.51], [3.996, 5.74, 29.502], [3.998, 7.084, 31.545], [5.993, 8.498, 31.446], [5.993, 9.98, 29.499]]}, "run_times": ["r²SCAN+rVV10 relaxation of a strained layer in VASP, 2 runs (4 to 32 atoms): 65 to 1,161 s each on 16 vCPUs (AMD EPYC, Intel Xeon).", "r²SCAN and HSE06 levels of a strained layer in VASP, 2 runs (4 to 32 atoms): 246 to 712 s each on 16 vCPUs (AMD EPYC, Intel Xeon).", "r²SCAN levels of a strained layer, without and with spin–orbit coupling, in VASP, 2 runs (4 to 32 atoms): 62 to 262 s each on 16 vCPUs (Intel Xeon).", "r²SCAN relaxation of the superlattice in VASP (128 atoms): 1,244 s on 60 vCPUs (Intel Xeon)."]}